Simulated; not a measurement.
{"formula": "Rb5CuP2", "space_group": "P6_3/mmc", "property": "relaxed structure and formation energy", "method": {"name": "r²SCAN+rVV10", "program": "dft"}, "notes": ["A learned potential took the relaxation's first steps, and DFT finished it. No distortion of lower symmetry was looked for, except any that an order of spins or orbitals brings, so the crystal may be unstable against one.", "The hull is built from a list of measured and predicted phases of these elements, in the same method. Most of those were relaxed by a learned potential and then loosely by DFT, which in a few left the potential's cell as it was.", "In our tests the cohesive energies of 22 transition metals missed by 0.4 eV per atom on average, and a compound carries its elements' errors in proportion.", "A label such as Rb1 counts that element's sites, in the structure's order.", "The formation energy is relative to bcc Rb, fcc Cu and black P (measured enthalpies usually start from red P or else from white P, which lies higher)."], "caution": "Some of these results are doubtful; see the notes after them.", "structure": {"cell": {"a": 5.849, "c": 18.6}, "sites": [["Rb", "2c", "1/3", "2/3", 0.25], ["Rb", "4e", 0, 0, 0.1482], ["Rb", "4f", "1/3", "2/3", 0.0497], ["Cu", "2d", "1/3", "2/3", 0.75], ["P", "4f", "1/3", "2/3", 0.631]], "relaxed_in": "r²SCAN+rVV10", "before_relaxation": {"source": "a guess, made by putting other elements into another crystal's structure, and relaxing or resizing it with learned potentials", "space_group": "P6_3/mmc", "cell": {"a": 5.856, "c": 18.809}, "sites": [["Rb", "2c", "1/3", "2/3", 0.25], ["Rb", "4e", 0, 0, 0.1484], ["Rb", "4f", "1/3", "2/3", 0.0496], ["Cu", "2d", "1/3", "2/3", 0.75], ["P", "4f", "1/3", "2/3", 0.6319]]}}, "values": {"formation_energy_eV_per_atom": -0.358, "energy_above_hull_meV_per_atom": 0, "cohesive_energy_eV_per_atom": 2.28, "band_gap_eV": 0.35, "gap_is_direct": false, "least_direct_gap_eV": 0.56, "density_g_per_cm3": 3.33, "volume_Å3_per_atom": 34.44, "magnetic_order": "none", "dimensions_of_bonding": 3, "is_polar": false, "nearest_neighbours_Å": {"Cu–P": 2.21, "Rb–P": 3.36, "Rb–Cu": 3.38}, "neighbours": {"Rb1": "3 Cu at 3.38 Å and 8 Rb (2 at 3.73 and 6 at 3.87 Å)", "Rb2": "3 P at 3.39 Å, 7 Rb (1 at 3.79, 3 at 3.84 and 3 at 3.87 Å) and 3 Cu at 3.87 Å", "Rb3": "4 P (1 at 3.36 and 3 at 3.70 Å) and 1 Rb at 3.73 Å [RbP₄ tetrahedron, uneven bonds, angles 104 to 114°]", "Cu": "2 P at 2.21 Å (180° apart) and 3 Rb at 3.38 Å", "P": "1 Cu at 2.21 Å and 7 Rb (1 at 3.36, 3 at 3.39 and 3 at 3.70 Å) [distorted PCuRb₇ cube]"}, "lowest_mixture_of_other_formulas": [{"formula": "Rb3P", "space_group": "P6_3/mmc", "share_of_atoms": 0.5, "formation_energy_eV_per_atom": -0.301, "structure_is_by_analogy": true}, {"formula": "Rb2CuP", "space_group": "Cmcm", "share_of_atoms": 0.5, "formation_energy_eV_per_atom": -0.396, "structure_is_by_analogy": true}], "energy_above_that_mixture_meV_per_atom": -9}, "notes_on_the_results": {"notes": ["With a gap as narrow as this crystal's, r²SCAN+rVV10 can put the wrong valley lowest, as it does in Ge.", "Another structure of this formula, one from Alexandria in space group R-3m, lies 2 meV per atom below the crystal, which counts as a tie, and its volume is about 8% smaller.", "The relaxed crystal is itself among the listed phases, one built by analogy with a form of K₅AuP₂.", "No moments survive from a start with parallel spins.", "The band gap is indirect, from M to Γ. The least direct gap lies at Γ.", "In r²SCAN+rVV10, a gap as narrow as this crystal's is often half the real one, or less."], "on_the_method": {"known_error": "On compounds with a large volume per atom in our tests, it missed measured formation enthalpies by 0.06 eV per atom and volumes by 1.7% on average. Its competing phases and elements may have used any of our builds. Put on one zero, their energies agreed within 0.13 meV per atom in nine of ten, but about one magnetic run in fifty ended in another state."}}, "run_times": {"relaxation_and_ground_state": ["The learned potential PET-MAD, first guess at the structure, which DFT may not use (16 atoms): 20 s on 4 vCPUs (Intel Xeon).", "r²SCAN+rVV10 single point, 5 runs (16 atoms): from 22 s (98 k-points) to 35 s (50 k-points, spin-polarised, light settings) on 4 vCPUs (Intel Xeon), summing to 2.3 min.", "r²SCAN+rVV10 relaxation (16 atoms, 50 k-points, 5 steps): 11 s on 16 vCPUs (Intel Xeon).", "r²SCAN+rVV10 single point with band energies, 3 runs (16 atoms, 54 k-points): from 9 s (bands at 10 k-points) to 18 s (bands at 45 k-points) on 16 vCPUs (Intel Xeon), summing to 38 s.", "Together these used 23 vCPU-minutes."]}}